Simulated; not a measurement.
{"formula": "Ba2OS", "space_group": "Pmn2_1", "property": "Bader charges", "method": {"name": "r²SCAN+rVV10, with Bader's analysis of the density", "program": "our DFT code", "known_error": "In our tests on over 100 crystals, our DFT code's and VASP's mean charges of an element differed by 0.01 e in the median, and by about 0.3 e at most, in perchlorates, where our DFT code's match a calculation with all the electrons."}, "notes": ["A Bader charge is not an oxidation state: in a salt it's usually smaller, and in an alloy it also counts how the atoms share the space.", "Our own script averages the atoms' charges, and gives any maximum of the density on a bond between two like atoms of a non-metal or metalloid to those atoms.", "The remaining notes are on the crystal's structure and ground state.", "The gap in r²SCAN+rVV10 is typically 20 to 30% too narrow, by our tests."], "structure": {"cell": {"a": 4.083, "b": 8.37, "c": 6.304}, "sites": [["Ba", "2a", 0, 0.0867, 0], ["Ba", "2a", 0, 0.6505, 0.0547], ["O", "2a", 0, 0.1193, 0.5964], ["S", "2a", 0, 0.6364, 0.5616]], "relaxed_in": "r²SCAN+rVV10", "starting_structure": "a calculated one from the Open Quantum Materials Database"}, "values": {"mean_charges_e": {"Ba": 1.45, "O": -1.47, "S": -1.44}, "mean_basin_volumes_Å3": {"Ba": 26.7, "O": 19.6, "S": 34.7}}, "ground_state": {"method": "r²SCAN+rVV10", "program": "our DFT code", "energy_above_hull_meV_per_atom": 78, "magnetic_order": "none"}, "run_times": {"this_property": ["Our DFT code, r²SCAN+rVV10 single point with Bader charges (8 atoms, 200 k-points): 23 s on 4 vCPUs (AMD EPYC)."]}}